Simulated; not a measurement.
{"formula": "ErPt3", "space_group": "Pm-3m", "property": "relaxed structure and ground state", "method": {"name": "HSEsol", "program": "our DFT code", "in_general": "The crystal is relaxed with density functional theory in our DFT code, a plane-wave PAW code, using HSEsol, a hybrid of PBEsol with a quarter of exact exchange at short range, with spin. DFT starts from a learned potential's guess (PET-MAD or PET-OMat) where that lies near the starting structure, and from the starting structure too where the guess goes far. A few collinear magnetic orders are tried wherever a moment survives, and the relaxation keeps the starting symmetry unless such an order lowers it. All this is at 0 K, for perfectly ordered crystals, without zero-point energy, spin–orbit coupling, a Hubbard U or long-range dispersion forces. Here r²SCAN relaxes each crystal first and searches its magnetic orders. HSEsol then relaxes it again on a coarser k-mesh, and its energy is corrected to the usual mesh by the change that r²SCAN shows between the two. In HSE06, where we tested it, that leaves an error of about 2 meV per atom in an insulator, and up to 20 in a metal. Where both functionals give a crystal no moments and a gap of over 0.15 eV, and r²SCAN shows that the coarser mesh displaces its structure, that is corrected in the same way.", "caveats": ["Holding 4f in the core can leave false steps in formation energy against La and Lu, which keep it in the valence. We haven't measured them in HSEsol. A frozen 4f shell overstates the lanthanides' contraction. In our r²SCAN tests against measured cells, insulators' volumes were typically 2% too large with Pr or Nd and 1 to 2% too small with Dy to Tm, against 0.5% too large with Y, La or Lu.", "HSEsol keeps HSE06's screening length, which HSE06's authors chose partly by its agreement with 13 solids' measured band gaps.", "Our PAW files hold the 4f electrons of Er in the core, as those of a trivalent ion, so its 4f moments and levels are left out unless a method treats that shell by name."]}, "notes": ["Er is calculated as trivalent, with its 4f electrons held in the core, so their moment and levels are left out. Its PAW file is pslibrary's, regenerated by Quantum ESPRESSO 7.5's atomic code with an added f projector that was set by agreement with VASP.", "Holding 4f in the core can leave false steps in formation energy against La and Lu, which keep it in the valence. We haven't measured them in HSEsol. A frozen 4f shell overstates the lanthanides' contraction. In our r²SCAN tests against measured cells, insulators' volumes were typically 2% too large with Pr or Nd and 1 to 2% too small with Dy to Tm, against 0.5% too large with Y, La or Lu.", "HSEsol began from r²SCAN's result, and ran on a coarser k-mesh. Its energy is corrected to the usual mesh by the change that r²SCAN shows between the two, which in a metal leaves it uncertain by 5 to 20 meV per atom."], "values": {"volume_Å3_per_atom": 16.26, "density_g_per_cm3": 19.21, "band_gap_eV": 0.0, "magnetic_order_without_4f_moments": "none"}, "structure": {"cell": {"a": 4.022}, "sites": [["Er", "1a", 0, 0, 0], ["Pt", "3c", 0, 0.5, 0.5]], "relaxed_in": "HSEsol", "starting_structure": "a measured one from the Crystallography Open Database", "before_relaxation": {"space_group": "Pm-3m", "cell": {"a": 4.052}, "sites": [["Er", "1a", 0, 0, 0], ["Pt", "3c", 0, 0.5, 0.5]]}}, "measured": ["Measured at an unlisted temperature: a = 4.052 Å (Erdmann and Keller, Journal of Solid State Chemistry 7, 40, 1973; COD 1524324). The relaxed volume is 2.2% smaller."], "notes_on_the_results": {"notes": ["Relaxed ErPt₃: space group Pm-3m, 4 atoms in the primitive cell, 16.26 Å³ per atom, 19.21 g/cm³", "Neighbours: Er has 12 Pt at 2.84 Å [cuboctahedron]. Pt has 4 Er at 2.84 Å and 8 Pt at 2.84 Å [cuboctahedron].", "Formation energy: −1.208 eV per atom, from hcp Er (space group P6_3/mmc) and fcc Pt (space group Fm-3m, ferromagnetic in the lowest state that our search found in HSEsol, unlike the real metal).", "Magnetism: no moments. Er's 4f moment is left out, since its 4f electrons are held in the core. No lower state with moments came from a search in r²SCAN, or from a start with high spins in HSEsol.", "r²SCAN had relaxed the crystal to 16.81 Å³ per atom.", "Band gap (HSEsol): none, so it is a metal."]}, "run_times": {"this_calculation": ["The learned potential PET-OMat, first guess at the structure, which DFT may not use (4 atoms): 12 s on 4 vCPUs (Intel Xeon).", "Our DFT code, r²SCAN single point, 6 runs (4 atoms): from 2 s (500 k-points) to 7 s (500 k-points, spin-polarised, light settings) on 4 vCPUs (AMD EPYC), summing to 28 s.", "Our DFT code, r²SCAN relaxation, 2 runs (4 atoms): 8 s (9×9×9 k-mesh, 5 steps) and 14 s (3,456 k-points, 4 steps) on 4 vCPUs (AMD EPYC).", "Our DFT code, HSEsol single point, 3 runs (4 atoms, 500 k-points): from 40 s to 65 s (spin-polarised) on 16 vCPUs (AMD EPYC), summing to 2.6 min.", "Our DFT code, HSEsol relaxation (4 atoms, 500 k-points, 5 steps): 94 s on 16 vCPUs (AMD EPYC).", "Together these used 71 vCPU-minutes."]}}